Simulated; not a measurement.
{"formula": "InTaO4", "space_group": "P2/c", "property": "vacancy", "of": {"defect": "O vacancy", "site": ["O", "4g", 0.2856, 0.3969, 0.0633], "charge": 0}, "method": {"name": "r²SCAN supercell, relaxed in a fixed cell", "program": "dft", "known_error": "In 25 pure metals the vacancy's energy was 0.3 eV from the measured one on average and up to 1.1 eV off, and O's in twelve oxides 0.8 eV and up to 1.9; no alloy or metallic compound was checked, and of magnetic compounds only two oxides, whose O vacancies were 0.3 and 0.9 eV too high."}, "notes": ["It is in a supercell of 96 atoms that repeats every 11.3 Å.", "In the compound the chemical potential of O is at most its element's, and wherever it is lower, the vacancy costs less by as much.", "Only the neutral defect was calculated, though in a crystal with a gap a charged one may cost less.", "An element's sites are numbered in the order in which the structure lists them.", "The values leave out spin–orbit coupling.", "The remaining notes are on the crystal's structure and ground state.", "In a wide-gap oxide of Ti, V, Nb, Ta, Mo or W, the gap in r²SCAN is typically 0 to 15% below the measured edge of absorption, by our tests."], "values": {"formation_energy_with_its_atom_put_in_its_element_eV": 5.11, "the_same_with_no_atom_moved_eV": 5.94, "element_as": "O₂ molecules", "change_of_net_moment_muB": 0.0}, "structure": {"cell": {"a": 4.843, "b": 5.799, "c": 5.168, "beta": 91.31}, "sites": [["In", "2e", 0, 0.1772, 0.25], ["Ta", "2f", 0.5, 0.6733, 0.25], ["O", "4g", 0.2404, 0.1202, 0.5994], ["O", "4g", 0.2856, 0.3969, 0.0633]], "relaxed_in": "r²SCAN", "starting_structure": "a measured one from the Crystallography Open Database"}, "ground_state": {"method": "r²SCAN", "program": "dft", "energy_above_hull_meV_per_atom": 0, "magnetic_order": "none"}, "notes_on_the_results": {"notes": ["Of the sites that DFT relaxed, the cheapest is O2.", "Relaxing moves the nearest atoms: 2 Ta by 0.11 Å outwards on average; 1 In by 0.62 Å inwards. The distances that shorten by 0.4 Å or more, to under 3.6 Å, are 1 In–Ta from 3.76 to 3.26 Å and 1 In–O from 3.79 to 3.37 Å.", "The crystal's gap in r²SCAN is 4.26 eV, and the vacancy leaves 2.0 electrons in it, about 1.5 eV above the valence band.", "A learned potential (PET-OMat) gave DFT its first guesses. It also pushed the atoms around this vacancy to look for other minima, and the lowest that it reached in that way led DFT to the same energy as another starting structure. From the undistorted crystal, DFT reached the same energy. Also relaxed: O1, 0.32 eV higher (its largest move is In's 0.56 Å and its highest filled level lies about 1.8 eV above the valence band)."]}, "run_times": {"this_property": ["The learned potential PET-OMat, relaxations of a supercell with a vacancy (95 atoms, 2 defect positions): 2.1 min on 16 vCPUs (AMD EPYC).", "r²SCAN relaxation in a fixed cell, 6 runs (4 k-points): from 2.2 min (95 atoms, 5 steps) to 10 min (95 atoms, 10 steps) on 16 vCPUs, summing to 26 min.", "r²SCAN single point, 13 runs (95 atoms): from 16 s (4 k-points) to 3.2 min (4 k-points, spin-polarised) on 16 vCPUs, summing to 22 min.", "r²SCAN single point, 2 runs (12 atoms): 5 s (32 k-points) and 8 s (128 k-points) on 4 vCPUs (Intel Xeon).", "Together these used 13 vCPU-hours.", "Its runs, timed or not, include those on the perfect crystal, but not any shared ones behind its element's energy."]}}